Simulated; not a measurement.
{"formula": "IrPtP", "space_group": "P2_1/c", "property": "plasma frequency and Fermi velocity", "method": {"name": "r²SCAN", "program": "The DFT code and BoltzTraP2 26.3.1", "known_error": "In our tests on 28 metals, its plasma frequencies missed the measured ones by 13% in the median and were mostly too high, most of all in the magnets Fe and FeSn, at 1.7 and 2.6 times the measured."}, "notes": ["BoltzTraP2 interpolated the bands from 2261 irreducible k-points. The sums over the Fermi surface are at 300 K, without spin–orbit coupling. The plasma frequency is Drude's, unscreened. All electrons are taken to have one mean free path λ, which isn't calculated. Correlations that make electrons heavier are left out."], "structure": {"cell": {"a": 5.989, "b": 5.684, "c": 5.419, "beta": 94.38}, "sites": [["Ir", "4e", 0.2249, 0.1564, 0.1979], ["Pt", "4e", 0.3656, 0.6912, 0.0223], ["P", "4e", 0.1392, 0.5305, 0.3138]], "relaxed_in": "r²SCAN", "starting_structure": "a calculated one from the Alexandria database"}, "values": {"plasma_frequency_eV": 2.51, "rms_fermi_velocity_1e5_m_per_s": 3.74, "resistivity_times_mean_free_path_1e-16_ohm_m2": 31.7, "lowest_plasma_frequency_eV": 2.42, "highest_plasma_frequency_eV": 2.68, "resistivity_times_mean_free_path_along_best_axis_1e-16_ohm_m2": 27.3, "resistivity_times_mean_free_path_along_worst_axis_1e-16_ohm_m2": 35.8}, "ground_state": {"method": "r²SCAN", "program": "dft", "energy_above_hull_meV_per_atom": 55, "magnetic_order": "none"}, "notes_on_the_results": {"notes": ["The plasma frequency is 2.68 eV at 16° from [101], 2.43 at 11° from [10−1] and 2.42 along b, with a root mean square of 2.51. On their own k-mesh, these sums have 0.26 states per eV and atom at the Fermi level.", "The resistivity times λ is 27.3 × 10⁻¹⁶ Ω m² at 21° from [101], 33.4 along b and 35.8 at 15° from [10−1], with a harmonic mean of 31.7."]}, "run_times": {"this_property": ["r²SCAN single point with band energies, 8 runs (12 atoms, 250 k-points): from 14 s (bands at 126 k-points) to 32 s (bands at 1,130 k-points) on 16 vCPUs, summing to 3.2 min.", "BoltzTraP2, band interpolation and Boltzmann transport, 4 runs (12 atoms, 5 bands): from 3 s (126 irreducible k-points) to 23 s (2,261 irreducible k-points) on 4 vCPUs (AMD EPYC), summing to 35 s.", "Together these used 54 vCPU-minutes."]}}